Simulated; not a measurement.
{"property": "XPS core-level shifts at a defect", "host": "wurtzite GaN", "formula": "GaN", "space_group": "P6_3mc", "defect": "Li on a site of Ga next to a vacancy of N", "symbol": "Li_Ga–v_N(+1)", "charge": 1, "series": ["Core-level shifts of Li in wurtzite GaN", "Core-level shifts of the host's atoms around a guest on a site of Ga next to a vacancy of N in wurtzite GaN"], "method": "Every value is calculated by DFT, and not measured, in the plane-wave PAW program VASP 6.6.1. The cell has 156 sites, on a lattice from r²SCAN in our DFT code, with one mean-value k-point, a cutoff of 410 eV, a finer grid for the density than usual and the PAW files Ga_d_GW, Li_GW and N. The start is the lowest state of this charge in an earlier search of many sites, shapes and spins, in r²SCAN and HSE06. Its relaxation is in the meta-GGA r²SCAN, as a closed shell. That state's bonds, charges and core levels are used to choose at most three atoms, within 5.5 Å of the defect. On that structure, r²SCAN, the screened hybrid HSE06 and the GGA PBEsol give each one's binding energy as the difference of two total energies (ΔSCF), without and with a whole core hole. Its electron leaves the cell, the valence electrons relax, and the atoms and the other core electrons are held. The hole has no spin, and there is no spin–orbit coupling. Such an energy holds a constant of the PAW file, so only its shift is given, from a reference in the same supercell. Our own code aligns each cell with the perfect one by its far atoms' core levels, and takes out the potential of a charged defect's images, as Kumagai and Oba's point charges (Phys. Rev. B 89, 195205) in the crystal's calculated static permittivity. Bader charges are from critic2, with the smooth valence density summed in the whole density's basins, so they can differ from all-electron ones. The warm-ups start from neutral atoms' density, which in a charged cell draws a harmless warning from VASP's mixer (BRMIX).", "definitions": "A positive shift is to a higher binding energy. It's that between two peaks of one sample, with one Fermi level, in the limit of few defects. A defect that moves the Fermi level also moves all the peaks together, which isn't counted. A charged defect's own potential is counted, with no screening by free carriers or by a nearby defect of the other sign. The initial-state part is from the Kohn–Sham core level in the ground state, and the screening part is the rest, which is negative where the electrons screen the hole better than at the reference. The final state is the one that an SCF with a closed shell reached, and there are no satellites, widths or intensities. Few atoms lie beside a dilute defect, so a shift doesn't show that its peak could be seen. A small v is a vacancy.", "lab_check": "This method missed its lab check, whose mark was a mean miss of 25%. On 36 shifts of a host's atom with one or two known bonds changed, r²SCAN's mean miss was 0.63 eV, or 56% of the measured shifts' mean size (59% in HSE06 and 52% in PBEsol). Of the 34 that were measured at 0.3 eV or more, it gave 33 the right sign and 1 almost no shift, but it gave the smaller shift of Si–H in silicon the wrong sign. All are lines of O, C, Si, Ge or As, so no metal's line was checked, and none was measured at a lone defect in a bulk crystal. They are of the same bond at a surface, at an interface or in a film, where its strain, screening and charge differ. Our shift was too large in 13 of the 14 where our defect was charged (mostly O–H), and too small in 15 of the 22 where it was neutral. On 6 shifts between two forms of a guest, mostly in heavily doped or implanted samples, r²SCAN's mean miss was 2.55 eV (89%), with every sign right. Most of that miss is from two shifts in SiO₂ between forms of opposite charge, which it made about 2.5 times too large.", "known_error": "In our tests in r²SCAN, a cell about twice as large moved 35 shifts at 16 charged defects by a mean 0.02 eV (1.5% of their mean size) and at most 0.08, and 12 shifts at 6 neutral ones by a mean 0.04 eV (6%) and at most 0.15, at a deep defect in silicon. A cutoff of 600 eV with harder PAW files for the light elements moved 20 shifts by a mean 0.01 eV (0.7%). Like atoms' core levels in the perfect cells differ by up to 0.04 eV, and mostly by under 0.01, so a shift of under 0.1 eV means little. Searching 61 defects again, with three times the random moves, found a lower state at 7 of their 183 stable charges (4%).", "lines": [{"line": "Li 1s", "atom": "Li1", "which": "the defect's own Li", "neighbours_in_r²SCAN": "3 N at 1.93 to 1.94 Å", "Bader_charge_in_r²SCAN_e": 0.83, "against": "the line of Li_Ga(-2) in the same crystal", "shift_eV": {"r²SCAN": 1.62, "HSE06": 1.67, "PBEsol": 1.62}, "agreement_between_methods": "The three methods agree on the sign. They span 0.05 eV, or 3% of their mean size.", "parts_in_r²SCAN_eV": {"initial_state": 1.6, "screening": 0.02}, "alignment_and_images_included_in_r²SCAN_eV": 0.93, "reference_sites_in_r²SCAN": [{"neighbours": "4 N at 2.03 to 2.04 Å", "Bader_charge_e": 0.83}]}, {"line": "N 1s", "atom": "N3", "which": "the N whose bonds the defect changes most, or one of several such, which is on or near a site of its own, 1.9 Å from the nearest part of the defect", "neighbours_in_r²SCAN": "3 Ga at 1.88 to 1.90 Å and 1 Li at 1.93 Å", "Bader_charge_in_r²SCAN_e": -1.66, "against": "the line of N in the perfect crystal", "shift_eV": {"r²SCAN": -0.71, "HSE06": -0.74, "PBEsol": -0.69}, "agreement_between_methods": "The three methods agree on the sign. They span 0.05 eV, or 7% of their mean size.", "parts_in_r²SCAN_eV": {"initial_state": -0.78, "screening": 0.07}, "alignment_and_images_included_in_r²SCAN_eV": 0.18, "reference_sites_in_r²SCAN": [{"neighbours": "4 Ga at 1.95 Å", "Bader_charge_e": -1.61}]}, {"line": "Ga 2p", "atom": "Ga5", "which": "the Ga whose bonds the defect changes most, or one of several such, which is on or near a site of its own, 2.3 Å from the nearest part of the defect", "neighbours_in_r²SCAN": "3 N at 1.86 to 1.88 Å", "Bader_charge_in_r²SCAN_e": 1.48, "against": "the line of Ga in the perfect crystal", "shift_eV": {"r²SCAN": 1.34, "HSE06": 1.47, "PBEsol": 1.28}, "agreement_between_methods": "The three methods agree on the sign. They span 0.19 eV, or 14% of their mean size.", "parts_in_r²SCAN_eV": {"initial_state": 1.48, "screening": -0.14}, "alignment_and_images_included_in_r²SCAN_eV": 0.18, "reference_sites_in_r²SCAN": [{"neighbours": "4 N at 1.95 Å", "Bader_charge_e": 1.61}]}], "structure_in_r²SCAN": {"shape": "One Li lies 0.32 Å from a 4-fold site of Ga, with 3 N at 1.93 to 1.94 Å. A 4-fold site of N is empty, 2.27 Å from the Li.", "largest_force_eV_per_Å": 0.02, "triplet_above_the_closed_shell_at_this_structure_and_k_point_eV": 1.71, "nearest_and_most_shifted_atoms": {"columns": "atom, x, y and z (Å from the defect's middle), Bader charge (e), and initial-state shift (eV; Ga 2p, Li 1s and N 1s) from its own site in the perfect crystal, or for one of the defect's own atoms from its reference", "rows": ["Li1 -0.930 -0.535 0.367 +0.83 +1.60", "N2 -0.651 -2.285 -0.394 -1.66 -0.77", "N3 -2.307 0.579 -0.395 -1.66 -0.78", "N4 -0.650 -0.378 2.276 -1.66 -0.71", "Ga5 0.914 2.732 0.406 +1.48 +1.48", "Ga6 2.827 -0.580 0.406 +1.48 +1.47", "Ga7 0.906 0.522 -2.781 +1.50 +1.37", "Ga8 -2.231 -3.125 0.257 +1.61 -0.11", "Ga9 -3.825 -0.367 0.258 +1.61 -0.11", "Ga10 -2.227 0.517 2.848 +1.61 -0.09", "Ga11 -0.663 -2.192 2.846 +1.61 -0.09", "Ga12 -2.276 0.545 -2.279 +1.62 -0.01", "Ga13 -0.663 -2.245 -2.279 +1.62 -0.02", "Ga14 -2.279 2.332 0.279 +1.62 +0.00", "Ga15 0.881 -3.140 0.279 +1.62 +0.00", "N16 2.531 3.280 -0.372 -1.59 +0.87", "N17 4.115 0.542 -0.372 -1.59 +0.86", "N18 2.537 -0.395 -2.958 -1.60 +0.79", "N19 0.929 2.392 -2.960 -1.60 +0.78"]}, "references": {"Li_Ga(-2)": "One Li lies on a 4-fold site of Ga, with 4 N at 2.03 to 2.04 Å."}, "primitive_cell_Å": ["3.1839 0.0000 0.0000", "-1.5920 2.7574 0.0000", "0.0000 0.0000 5.1846"], "supercell_matrix": [[3, -1, 1], [-2, -3, 2], [1, -2, -2]], "nearest_image_Å": 12.6}, "run_times": ["r²SCAN relaxation in VASP, with core levels and a triplet's single point, 2 runs (155 to 156 atoms): 1,032 to 2,214 s each on 16 vCPUs (Intel Xeon).", "r²SCAN relaxation of the perfect cell in VASP, with core levels (156 atoms): 701 s on 16 vCPUs (AMD EPYC).", "r²SCAN single point in VASP, and its Bader charges in critic2, 3 runs (155 to 156 atoms): 462 to 605 s each on 16 vCPUs (AMD EPYC, Intel Xeon).", "r²SCAN single points without a core hole and with each, in VASP, from a semilocal warm-up, 4 runs (155 to 156 atoms): 970 to 1,786 s each on 16 vCPUs (AMD EPYC).", "HSE06 single point without a core hole, in VASP, from a semilocal warm-up, 3 runs (155 to 156 atoms): 2,561 to 3,237 s each on 16 vCPUs (AMD EPYC).", "HSE06 single point with a core hole, in VASP, from a semilocal warm-up, 6 runs (155 to 156 atoms): 1,786 to 2,711 s each on 16 vCPUs (AMD EPYC, Intel Xeon).", "PBEsol single points without a core hole and with each, in VASP, from a semilocal warm-up, 4 runs (155 to 156 atoms): 486 to 1,415 s each on 16 vCPUs (AMD EPYC).", "PBEsol single point without a core hole, in VASP, from a semilocal warm-up (156 atoms): 181 s on 16 vCPUs (Intel Xeon)."]}